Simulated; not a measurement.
{"formula": "Tl2PaTe3O12", "space_group": "R-3m", "property": "magnetic ground state among collinear orders", "method": {"name": "r²SCAN", "program": "dft", "known_error": "On compounds of Ce, Yb and the actinides in our tests, it told rightly whether a magnet has a net moment or is an antiferromagnet in 29 of 41, and gave moments to 30 of 43 that have no magnetic order. Its competing phases and elements may have used any of our builds. Put on one zero, their energies agreed within 0.13 meV per atom in nine of ten, but about one magnetic run in fifty ended in another state."}, "notes": ["The values leave out spin–orbit coupling.", "Few compounds of Pa have been made, so a missing competing phase is likelier than usual."], "caution": "Some of these results are doubtful; see the notes after them.", "values": {"magnetic_order": "none", "kind_of_order_is_decided_in_this_method": true, "net_moment_μB_per_formula_unit": 0.0}, "structure": {"cell": {"a": 7.352, "c": 19.101}, "sites": [["Tl", "6c", 0, 0, 0.3962], ["Pa", "3a", 0, 0, 0], ["Te", "9d", 0.5, 0, 0.5], ["O", "18h", 0.1313, 0.8687, 0.1833], ["O", "18h", 0.1366, 0.8634, 0.9325]], "relaxed_in": "r²SCAN", "starting_structure": "a calculated one from the Alexandria database"}, "ground_state": {"method": "r²SCAN", "program": "dft", "energy_above_hull_meV_per_atom": 24}, "notes_on_the_results": {"notes": ["No moments survive from a start with parallel spins.", "The ground state's Fermi level lies about 0.6 eV above a gap of about 1.9 eV, with 1 electron between them for every 18 atoms.", "By the formula's charges, its Te has a partly filled s shell, so in the real crystal those ions may split into two valences and open a gap. In our tests BaBiO₃, SrBiO₃ and BiO₂ were metals with one Bi site, but had gaps in lower forms with two."]}}